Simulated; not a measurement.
{"formula": "Na4SbO5", "space_group": "I4", "property": "relaxed structure and formation energy", "method": {"name": "r²SCAN", "program": "dft", "known_error": "On oxides and halides in our tests, it missed measured formation enthalpies by 0.07 eV per atom and volumes by 1% on average. Its competing phases and elements may have used any of our builds. Put on one zero, their energies agreed within 0.13 meV per atom in nine of ten, but about one magnetic run in fifty ended in another state."}, "notes": ["A learned potential took the relaxation's first steps, and DFT finished it. No distortion of lower symmetry was looked for, except any that an order of spins or orbitals brings, so the crystal may be unstable against one.", "The values with spin–orbit coupling rest on a further run, with no atom moved and the spins started along c. All the others leave it out.", "The hull is built from a list of measured and predicted phases of these elements, in the same method. Most of those were relaxed by a learned potential and then loosely by DFT, which in a few left the potential's cell as it was.", "A label such as O1 counts that element's sites, in the structure's order.", "The formation energy is relative to bcc Na, rhombohedral Sb and O₂ molecules.", "Our list of phases has no other structure of this formula, so none was compared.", "By the formula's charges, its anions' p bands have holes, which r²SCAN tends to spread too far. A real crystal would probably trap those, on single anions or between two, and so have a wider gap.", "r²SCAN can choose the wrong magnetic order, or give one to a crystal that really has none."], "caution": "Some of these results are doubtful; see the notes after them.", "structure": {"cell": {"a": 7.281, "c": 4.828}, "sites": [["Na", "8c", 0.0874, 0.2989, 0], ["Sb", "2a", 0, 0, 0.4572], ["O", "2a", 0, 0, 0.0586], ["O", "8c", 0.0768, 0.2544, 0.5179]], "relaxed_in": "r²SCAN", "before_relaxation": {"source": "a calculated one from the Alexandria database", "space_group": "I4", "cell": {"a": 7.368, "c": 5.051}, "sites": [["Na", "8c", 0.088, 0.2969, 0], ["Sb", "2a", 0, 0, 0.461], ["O", "2a", 0, 0, 0.0771], ["O", "8c", 0.0755, 0.2542, 0.529]]}}, "values": {"formation_energy_eV_per_atom": -1.603, "energy_above_hull_meV_per_atom": 100, "cohesive_energy_eV_per_atom": 3.71, "band_gap_eV": 0.31, "gap_is_direct": true, "least_direct_gap_eV": 0.31, "density_g_per_cm3": 3.81, "volume_Å3_per_atom": 12.8, "magnetic_order": "ferromagnetic", "kind_of_order_is_decided_in_this_method": false, "net_moment_μB_per_formula_unit": 1.0, "formation_energy_with_spin_orbit_eV_per_atom": -1.599, "band_gap_with_spin_orbit_eV": 0.3, "dimensions_of_bonding": 3, "is_polar": true, "nearest_neighbours_Å": {"Sb–O": 1.92, "Na–O": 2.28}, "neighbours": {"Na": "6 O at 2.28 to 2.59 Å [NaO₆ octahedron, uneven bonds, angles 69 to 100°]", "Sb": "5 O (1 at 1.92 and 4 at 1.96 Å) [SbO₅ square pyramid]", "O1": "1 Sb at 1.92 Å and 4 Na at 2.28 Å", "O2": "1 Sb at 1.96 Å and 5 Na at 2.33 to 2.59 Å"}, "shortest_distances_of_other_pairs_Å": {"Na–Sb": 3.16, "Na–Na": 3.19}, "lowest_mixture_of_other_formulas": [{"formula": "Na3SbO4", "space_group": "P2/c", "share_of_atoms": 0.8, "formation_energy_eV_per_atom": -1.829, "structure_is_from": "the Materials Project"}, {"formula": "Na2O2", "space_group": "P-62m", "share_of_atoms": 0.2, "formation_energy_eV_per_atom": -1.196, "structure_is_from": "the Materials Project"}], "energy_above_that_mixture_meV_per_atom": 100}, "notes_on_the_results": {"notes": ["Through its 6 O, Na shares edges with 9 Na and 2 Sb, and corners with 5 Na (Na–O–Na 159 to 166°) and 2 Sb. Through its 5 O, Sb shares edges with 8 Na, and corners with 8 Na.", "The magnetic order is undecided, since the lowest states are too close to rank with confidence.", "The gap depends on the order: in r²SCAN and on the same k-points, another state, with opposed spins and no net moment, has a gap that is 0.19 eV wider.", "The band gap is direct, at Γ. Both edges of the gap belong to the minority spin.", "Spin–orbit coupling changes the gap by at most a third, and on average narrows the direct gaps by under a third of the least one, so the bands are taken not to be inverted by it."]}, "run_times": {"relaxation_and_ground_state": ["The learned potential PET-MAD, first guess at the structure, which DFT may not use (10 atoms): 14 s on 4 vCPUs (AMD EPYC).", "r²SCAN single point, 13 runs: from 7 s (10 atoms, 96 k-points, light settings) to 35 s (10 atoms, 96 k-points, spin-polarised, light settings) on 4 vCPUs (Intel Xeon), summing to 4.7 min.", "r²SCAN single point, 7 runs (spin-polarised): from 11 s (10 atoms, 8×8×8 k-mesh) to 2.4 min (40 atoms, 128 k-points) on 16 vCPUs (Intel Xeon), summing to 6.1 min.", "r²SCAN relaxation (10 atoms, 160 k-points, spin-polarised, 7 steps): 14 s on 16 vCPUs (Intel Xeon).", "r²SCAN single point with band energies, 2 runs (10 atoms, 8×8×8 k-mesh, spin-polarised): 9 s (bands at 9 k-points) and 11 s (bands at 125 k-points) on 16 vCPUs (Intel Xeon).", "r²SCAN single point with band energies (10 atoms, 96 k-points, bands at 13 k-points, spin-polarised): 15 s on 4 vCPUs (Intel Xeon).", "r²SCAN+SOC single point with band energies, 2 runs (10 atoms, 96 k-points): 10 s (bands at 13 k-points) and 11 s (with a search for the band edges over many further k-points) on 16 vCPUs (Intel Xeon).", "Together these used 2.2 vCPU-hours."]}}